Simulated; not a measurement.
{"formula": "Pt8SiB2", "space_group": "C2/m", "property": "electric field gradients and quadrupole couplings", "method": {"name": "r²SCAN", "program": "dft", "known_error": "These runs use's own PAW data, which differ from the ground state's."}, "notes": ["The gradients are for atoms at rest. Vzz is the tensor's principal value of largest size. A coupling is the size of eQVzz/h, for the isotope's tabulated quadrupole moment Q (Stone, IAEA, INDC(NDS)-0833, 2021). A site's number counts its element's sites in the structure's order.", "Spin–orbit coupling is left out, which can move the gradients at and beside Pt. In our tests it moved some heavy elements' by next to nothing, and Bi's in Bi₂Se₃ by over half."], "caution": "Some of these results are doubtful; see the notes after them.", "structure": {"cell": {"a": 15.052, "b": 3.496, "c": 5.961, "beta": 94.26}, "sites": [["Pt", "4i", 0.0646, 0, 0.6561], ["Pt", "4i", 0.1808, 0, 0.0315], ["Pt", "4i", 0.3032, 0, 0.3976], ["Pt", "4i", 0.4312, 0, 0.7611], ["Si", "2a", 0, 0, 0], ["B", "4i", 0.2807, 0, 0.7522]], "relaxed_in": "r²SCAN", "starting_structure": "a calculated one from the Alexandria database"}, "values": {"sites": {"Pt1": {"Vzz_1e21_V_per_m2": -11.4, "asymmetry": 0.97}, "Pt2": {"Vzz_1e21_V_per_m2": -10.7, "asymmetry": 0.84, "Vzz_axis": "at 69° to its shortest bond (to B)"}, "Pt3": {"Vzz_1e21_V_per_m2": -7.72, "asymmetry": 0.45, "Vzz_axis": "at 81° to its shortest bond (to B)"}, "Pt4": {"Vzz_1e21_V_per_m2": -10.9, "asymmetry": 0.01, "Vzz_axis": "at 32° to its shortest bond (to B)"}, "Si": {"Vzz_1e21_V_per_m2": -3.19, "asymmetry": 0.59}, "B": {"Vzz_1e21_V_per_m2": 0.3, "asymmetry": 0.86, "isotope": "11B", "quadrupole_coupling_size_MHz": 0.298, "highest_NQR_line_MHz": 0.166}}}, "ground_state": {"method": "r²SCAN", "program": "dft", "energy_above_hull_meV_per_atom": 74, "magnetic_order": "none"}, "notes_on_the_results": {"notes": ["By Löwdin's projections in the DFT code, Pt1's d orbitals hold 9.01 electrons, and dxy + dx²−y² − (dxz + dyz)/2 − dz² is +0.06, with z along the axis of Vzz; Pt2's d orbitals hold 8.86 electrons, and dxy + dx²−y² − (dxz + dyz)/2 − dz² is −0.05, with z along the axis of Vzz; Pt4's d orbitals hold 8.97 electrons, and dxy + dx²−y² − (dxz + dyz)/2 − dz² is −0.01, with z along the axis of Vzz. These counts move charge from anions to cations, so they compare only between sites with like neighbours, and to about 0.03 electron. A positive imbalance makes Vzz more positive, but uneven p orbitals, which aren't counted, often outweigh it.", "The gradient at Pt1, Pt2, Pt3 and Pt4 is what is left of large parts that cancel.", "At Si and B, a coarser mesh of k-points may change the gradient by up to a quarter, or by 0.04 × 10²¹ V/m² where it is small.", "We haven't compared a gradient at Pt1, Pt2, Pt3 and Pt4 with measurement, so the known error doesn't cover it.", "Where the asymmetry is near 1, Vzz's sign and axis say little."]}, "run_times": {"this_property": ["r²SCAN single point with electric field gradients (11 atoms, 1,296 k-points): 2.7 min on 4 vCPUs (Intel Xeon).", "r²SCAN single point with electric field gradients on a coarser k-mesh as a check (11 atoms, 588 k-points): 82 s on 4 vCPUs (Intel Xeon).", "r²SCAN single point (11 atoms, 588 k-points): 17 s on 16 vCPUs (AMD EPYC).", "Together these used 21 vCPU-minutes."]}}